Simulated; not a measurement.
{"formula": "RbInS2", "space_group": "C2/c", "property": "the gap in a hybrid made for molecules, with unscreened exchange at long range", "method": {"name": "a long-range corrected hybrid, starting from the crystal as relaxed in r²SCAN+rVV10", "program": "dft", "settings": {"hybrid": "CAM-B3LYP"}, "run_in": "CAM-B3LYP", "as_run": ["The DFT code calculated the crystal as relaxed in r²SCAN+rVV10, with no atom moved, in CAM-B3LYP, which has 19% exact exchange at short range and 65% at long range, with parameters fitted to molecules."], "in_general": "CAM-B3LYP (Yanai et al., 2004) and LC-ωPBE (Vydrov and Scuseria, 2006) lack a crystal's screening. Spin–orbit coupling and zero-point motion are left out. Allowing for those, in our tests CAM-B3LYP's gaps were 1 to 3 eV too wide in semiconductors and main-group oxides, and LC-ωPBE's 4 to 5, reaching 5 and 7 with partly filled d shells. CAM-B3LYP was within about 1 eV in alkali halides and alkaline-earth fluorides. The DFT code gives the levels and the moments. Our own scripts find the band edges, taking levels between the k-mesh's points from a like hybrid of shorter range."}, "notes": ["The DFT code calculated the crystal as relaxed in r²SCAN+rVV10, with no atom moved, in CAM-B3LYP, which has 19% exact exchange at short range and 65% at long range, with parameters fitted to molecules."], "values": {"band_gap_by_CAM-B3LYP_in_eV": 5.95}, "structure": {"cell": {"a": 11.079, "b": 11.079, "c": 15.595, "beta": 100.26}, "sites": [["Rb", "8f", 0.035, 0.1876, 0.3874], ["Rb", "8f", 0.2156, 0.4384, 0.1133], ["In", "8f", 0.1017, 0.1882, 0.6594], ["In", "8f", 0.1469, 0.4367, 0.8408], ["S", "4e", 0, 0.428, 0.25], ["S", "4e", 0, 0.9471, 0.25], ["S", "8f", 0.0467, 0.3129, 0.9391], ["S", "8f", 0.2031, 0.0627, 0.5623], ["S", "8f", 0.2404, 0.1878, 0.2495]], "relaxed_in": "r²SCAN+rVV10", "starting_structure": "a measured one from the Crystallography Open Database"}, "notes_on_the_results": {"notes": ["Band gap (CAM-B3LYP): 5.95 eV, direct, at Γ. r²SCAN+rVV10's own gap is 2.69 eV, and direct."]}, "run_times": {"this_calculation": ["CAM-B3LYP single point (32 atoms, 9 k-points): 2.5 min on 32 vCPUs (Intel Xeon).", "The DFT code, double-range-separated hybrid single point with band energies (32 atoms, 9 k-points, bands at 6 k-points): 3.3 min on 32 vCPUs (AMD EPYC).", "Together these used 3.1 vCPU-hours."]}}